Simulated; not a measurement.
{"subject": "Segregation of H as an interstitial to the metastable form of the coincidence interface of C54 TiSi2(001) with N-terminated TiN(111)", "series": ["Guests as interstitials at the metastable form of the coincidence interface of C54 TiSi2(001) with N-terminated TiN(111), in which the guest changes", "H as an interstitial at the interfaces of TiSi2 (C54), in which the other material or the faces that meet changes"], "method": "Plane-wave PAW r²SCAN, at a cutoff of 510 eV, with no spin–orbit coupling, zero-point energy or entropy. The periodic cell has 253 sites and one guest for every 1.38 nm² of the interface, 12.6 Å from its images. Its size is fixed, and its second interface, whose atoms are held, is 11.9 Å away across the TiSi2. The learned potential PET-MAD proposed forms at the interface from 66 starts. r²SCAN relaxed 8 of those forms, mostly the likeliest to be lowest. The perfect crystal, in a cell of 96 sites, was searched likewise. Throughout, the perfect crystal included, the guest is an added atom. It may prefer another sort of site, which isn't compared here. A guest beside a vacancy wasn't tried, and a large one may lie lower there. Nor was it tried on the sites of the TiN or inside that, where it may lie lower. Relaxations ran to 0.015 eV/Å, looser than the program's default, on 4 k-points with a Gaussian smearing of 0.25 eV. Each energy is a single point on 21 k-points, at a smearing of 0.15 eV, with a search for lower electronic states, extrapolated to no smearing. In those the program solves a few k-points and interpolates to the rest, which isn't its default, and the search's trials take a coarser mesh. The other cells' meshes are about as dense. The other methods are such single points on r²SCAN's lowest structures, scaled to their own volume of TiSi2: PBEsol (480 eV, lengths × 0.996) and RPBE (480 eV, lengths × 1.0114). Neighbours are an element's atoms up to 1.25 times as far as its nearest. A segregation energy is a form's energy less that of the guest's lowest form in the perfect crystal, so a negative one means that the interface binds it. Whether the guest would dissolve or precipitate isn't tested.", "known_errors": "In our tests on 6 cases at interfaces, twice the area moved the lowest segregation energy by 0.04 eV on average (8% of the mean size, and at most 0.11 eV), and the change in the work of separation by 0.07 eV on average (8% of the mean size, and at most 0.18 eV). Harder searches on other potentials found a form over 0.05 eV lower, in the bulk or at the interface, in none of 20 random cases, and on the faces in 4 of 20. None of those tests had a compound wire or SiO2. An added guest in a conducting compound has many forms. ", "lab_check": "Too few measurements could be compared to pass or fail our segregation energies at interfaces. Against the only one, a loosely measured enthalpy at Al's interface with Al₂O₃, r²SCAN bound the guest too weakly, by 57% of the measured size.", "clean_interface": {"method": "r²SCAN", "surface_cells_of_wire_and_partner": [7, 19], "angle_between_their_shortest_lattice_vectors_deg": 4.2, "wire_strain_percent": 0, "partner_principal_strains_percent": [-3.1, -3.6], "wire_thickness_A": 11.9, "partner_thickness_A": 9.1, "wire_atoms_in_a_full_layer": 21, "wire_atoms_added_at_the_interface": -6, "wires_outer_layers": [{"atoms": 15, "spacing_from_the_partners_first_layer_A": 1.22}], "pairs_across_the_interface": {"Si-N": {"shortest_A": 1.71, "within_2.18_A": {"pairs_per_nm2": 15.3, "mean_A": 1.82}}, "Si-Ti": {"shortest_A": 2.61, "within_3.25_A": {"pairs_per_nm2": 13.1, "mean_A": 2.88}}, "Ti-N": {"shortest_A": 1.96, "within_2.77_A": {"pairs_per_nm2": 10.9, "mean_A": 2.06}}, "Ti-Ti": {"shortest_A": 2.81, "within_3.84_A": {"pairs_per_nm2": 10.9, "mean_A": 2.97}}}, "work_of_separation_J_m2": 3.77, "parted_face": "The faces keep the interface's own arrangement or number of atoms, so they aren't both perfect.", "work_of_adhesion_against_a_perfect_face_J_m2": 3.34, "work_of_parting_one_layer_within_the_wire_J_m2": 2.65, "found_by": "learned potentials' searches over translations and the number of the wire's formula units, with the lowest forms relaxed in r²SCAN. The orientation and termination were chosen, and the interface was kept sharp.", "antisites": "The clean interface already has Ti near a site of the crystal's Si (0.5 Å from the plane). Sites here are named by their atoms in the clean cell. So a guest or vacancy in such an atom's place is really on the other sublattice, and its binding includes that antisite's removal, while the other element in its place restores the crystal's order."}, "doubts": ["Some of these results are doubtful; see the notes after them."], "in_the_perfect_crystal": [{"form": "interstitial", "r²SCAN": {"nearest_site_of_the_clean_cell_A": 1.62, "guest_to_neighbours_A": {"Si": [1.79, 1.82], "Ti": [1.82, 1.85]}, "guest_Voronoi_volume_A3": 8.0, "largest_move_of_the_host_A": 0.18, "guest_Bader_charge_e": -0.68}}], "at_the_interface": [{"form": "interstitial, 1.4 Å from the plane", "such_places_per_nm2": 0.73, "r²SCAN": {"nearest_site_of_the_clean_cell_A": 1.86, "guest_to_neighbours_A": {"Ti": [1.8, 1.99], "Si": [1.94, 2.04]}, "guest_Voronoi_volume_A3": 9.8, "largest_move_of_the_host_A": 0.13, "guest_Bader_charge_e": -0.55, "segregation_energy_eV": -0.71}}, {"form": "interstitial, 1.5 Å from the plane", "such_places_per_nm2": 0.73, "r²SCAN": {"nearest_site_of_the_clean_cell_A": 1.67, "guest_to_neighbours_A": {"Si": [1.8, 2.14], "Ti": [1.86, 2.01]}, "guest_Voronoi_volume_A3": 10.3, "largest_move_of_the_host_A": 0.15, "guest_Bader_charge_e": -0.59, "segregation_energy_eV": -0.61}}, {"form": "interstitial, 1.6 Å from the plane", "such_places_per_nm2": 0.73, "r²SCAN": {"nearest_site_of_the_clean_cell_A": 1.71, "guest_to_neighbours_A": {"Si": [1.87, 1.9], "Ti": [1.9, 2.25], "N": [2.51, 2.7, 2.89]}, "guest_Voronoi_volume_A3": 10.5, "largest_move_of_the_host_A": 0.18, "guest_Bader_charge_e": -0.54, "segregation_energy_eV": -0.58}}, {"form": "interstitial, 1.4 Å from the plane", "such_places_per_nm2": 0.73, "r²SCAN": {"nearest_site_of_the_clean_cell_A": 1.79, "guest_to_neighbours_A": {"Si": [1.83, 2.17], "Ti": [1.84, 1.97]}, "guest_Voronoi_volume_A3": 10.1, "largest_move_of_the_host_A": 0.14, "guest_Bader_charge_e": -0.55, "segregation_energy_eV": -0.57}}, {"form": "interstitial, 1.4 Å from the plane", "such_places_per_nm2": 0.73, "r²SCAN": {"nearest_site_of_the_clean_cell_A": 1.56, "guest_to_neighbours_A": {"Si": [1.66, 2.02], "Ti": [2.05]}, "guest_Voronoi_volume_A3": 11.6, "largest_move_of_the_host_A": 0.23, "guest_Bader_charge_e": -0.64, "segregation_energy_eV": -0.51}}, {"form": "interstitial, 1.8 Å from the plane", "such_places_per_nm2": 0.73, "r²SCAN": {"nearest_site_of_the_clean_cell_A": 1.53, "guest_to_neighbours_A": {"Si": [1.72], "Ti": [1.85, 1.87]}, "guest_Voronoi_volume_A3": 10.7, "largest_move_of_the_host_A": 0.21, "guest_Bader_charge_e": -0.71, "segregation_energy_eV": -0.5}}], "lowest_form": {"segregation_energy_eV": {"r²SCAN": -0.71, "PBEsol": -0.65, "RPBE": -0.65}, "agreement": "The methods agree on the sign. In r²SCAN, PBEsol and RPBE the interface binds the guest. They span 0.06 eV, or 8% of the largest."}, "cohesion": {"method": "The cell is parted between its two materials by 13 Å of vacuum, with a dipole correction, and relaxed. The change in the work of separation is the guest's energy on the faces less that in its lowest form at the interface (Rice and Wang's measure), so a positive one strengthens it and a negative one embrittles it. This is ideal brittle parting, with no plasticity, and it matters only as far as the guest gathers there. r²SCAN relaxed 3 of the potential's forms on the faces. The two materials stay joined at the cell's second interface.", "lab_check": "This sort missed its lab check, of the sign of a guest's effect on adhesion. With the guest in the lowest form that counted on either face, r²SCAN (in some cases r²SCAN+rVV10) had the right sign in 12 of 13 cases where it lowers a measured adhesion, and in 6 of 11 where it raises one (3 of 11 before we found values on oxides' faces unsound, and stopped counting them). With the guest kept on the wire's face those were 9 of 13 and 9 of 11. Most of the measurements are loose, and a bare face can be far more reactive than a real one.", "doubts": ["Some of these results are doubtful; see the notes after them."], "with_the_guest_on_the_face_of_the_wire": {"form": "added, 0.4 Å beyond the outermost plane of the face of TiSi2", "r²SCAN": {"guest_to_neighbours_A": {"Ti": [1.88, 1.89]}, "largest_move_of_the_host_A": 0.12, "guest_Bader_charge_e": -0.66, "change_in_work_function_eV": 0.17, "segregation_energy_eV": -1.66}, "change_in_work_of_separation_eV_per_guest": {"r²SCAN": -0.96, "PBEsol": -0.83, "RPBE": -0.99}, "at_this_coverage": {"r²SCAN": {"J_m2": -0.11, "percent_of_the_clean_work": -3.0}}, "agreement": "The methods agree on the sign. In r²SCAN, PBEsol and RPBE it lowers the work of this parting, which isn't the easiest. They span 0.16 eV, or 16% of the largest."}, "with_the_guest_on_the_face_of_the_other_material": {"form": "added, 1.0 Å beyond the outermost plane of the face of TiN", "r²SCAN": {"guest_to_neighbours_A": {"N": [1.02]}, "largest_move_of_the_host_A": 0.07, "guest_Bader_charge_e": 0.46, "change_in_work_function_eV": -0.43, "segregation_energy_eV": -2.08}, "change_in_work_of_separation_eV_per_guest": {"r²SCAN": -1.38, "PBEsol": -1.43, "RPBE": -1.32}, "at_this_coverage": {"r²SCAN": {"J_m2": -0.16, "percent_of_the_clean_work": -4.3}}, "agreement": "The methods agree on the sign. In r²SCAN, PBEsol and RPBE it lowers the work of separation of the interface. They span 0.11 eV, or 8% of the largest."}, "notes_on_the_results": {"doubts": ["Relaxed again without the guest, the host of the form on the TiSi2 ends in another form, 0.40 eV below the clean parted cell in r²SCAN. The guest's energies there count from that host. If it takes that form only once the guest has gone, they're too high by as much.", "In r²SCAN and RPBE, on the faces, the cell without the guest is magnetic, which may be an artefact.", "The clean TiSi2 parts more easily within itself, so this isn't where the joint would break, and its own atoms may also gain by staying on the other face.", "So its faces are metastable, and the value of a guest that disturbs them is unsure by up to about 1.8 eV."]}}, "structure": {"about": "The lowest form at the interface, relaxed in r²SCAN, in Å, from the guest outwards. The interface is normal to z.", "cell": [[11.873, 4.132, 0.0], [2.315, 12.397, 0.0], [0.235, 0.012, 21.025]], "atoms": "H 0.00 0.00 0.00; Ti 1.18 0.30 -1.32; Si 1.39 -0.90 1.01; Ti 0.12 1.77 0.91; Si -1.01 -1.10 -1.39; N 1.46 0.59 2.03; Si -1.27 1.82 -1.32; N 0.06 -1.77 1.94; N -1.44 0.99 1.99; Si 1.22 -2.45 -1.16; Si -2.63 -1.49 0.35; Si -2.88 1.08 0.91; Ti -0.05 -0.03 3.30; Si 1.07 3.07 -1.26; Si -0.22 -3.36 1.04; Ti -1.18 0.38 -3.45; Si 1.21 -1.06 -3.43; N 2.75 -1.91 1.82; Ti -3.56 0.32 -1.34; N -2.89 -1.50 2.08; Si 3.51 -1.05 -1.46; N 0.15 3.37 2.12; Si 1.28 1.77 -3.45; Ti -1.15 -3.76 -1.29; Si 2.78 3.13 0.42; Si 3.67 1.73 -1.27; Ti 1.59 2.33 3.27; Si -1.13 -2.40 -3.45; Ti 2.90 -0.20 3.26; Ti -2.82 0.17 3.35; Ti -1.58 -2.43 3.30; Ti -1.31 2.59 3.39; Ti 1.33 -2.62 3.40; Si -1.12 4.30 1.18; Si 2.77 -3.57 0.98; Si -3.81 -2.31 -1.44; N 1.24 -4.23 1.82; Ti 4.56 -1.20 0.80; N -4.14 1.15 2.12; Si -1.22 3.09 -3.46; N 3.05 3.04 2.12; Ti -1.19 4.49 -1.30; N -1.55 -4.06 2.09; N 0.12 1.62 4.55; N 1.41 -0.96 4.53; N -1.46 -0.77 4.58; N -2.54 3.59 2.09; N 4.48 0.48 2.00; Si -3.60 3.13 -1.30; Ti 3.61 0.40 -3.51; Si -3.56 -0.99 -3.55; Si -3.51 1.81 -3.48; Ti 1.28 -3.75 -3.48; Ti 3.61 -3.73 -1.39; Si 5.21 1.45 0.71; Si 1.34 -5.17 -1.47; Si 0.08 -0.31 -5.53; N 3.01 1.41 4.51; Si 3.68 -2.37 -3.52; N -0.17 -3.35 4.55; N -2.75 1.86 4.58; Ti 1.23 4.48 -3.45; Si -4.30 -3.87 0.43; Ti -4.42 -2.18 3.22; Si 3.56 3.08 -3.56; Ti 4.49 2.15 3.27; Ti -4.13 2.81 3.25; Ti 3.66 4.48 -1.47; Ti 0.47 4.96 3.34; Ti -0.08 -1.69 5.80; Ti 1.53 0.66 5.81; Ti 4.19 -2.82 3.37; Ti -1.34 0.91 5.85; Ti -0.27 -5.06 3.36; Ti 0.02 2.45 -5.60; Ti -1.91 -5.74 0.92; Si 1.35 5.86 -1.29; Ti -3.50 -3.79 -3.45; Si -2.38 1.02 -5.65; Si 2.37 1.06 -5.65; N -4.36 -0.55 4.50; N -3.07 -3.13 4.51; Ti -2.31 -1.71 -5.61; N -4.51 -3.86 2.13; N 1.78 4.00 4.55; Si -1.11 -5.18 -3.44; Ti 2.42 -1.69 -5.60; N 4.30 -1.16 4.53; N -1.10 4.26 4.59; N 1.86 5.74 2.05; N 2.69 -3.60 4.54; Si 0.03 -3.13 -5.57; Si -3.48 -5.28 -1.28; Ti 3.23 4.74 3.24; Ti -3.13 -4.80 3.28; Ti -2.97 -1.47 5.77; N 5.80 2.87 1.66; Ti 0.28 3.28 5.82; Ti 2.81 -1.90 5.81; Ti -3.55 4.51 -3.52; Si 5.95 3.12 -1.51; Si 5.40 4.35 0.58; Ti 3.31 6.18 0.76; N 0.03 -0.03 7.09; Ti -5.95 -3.75 -1.42; Si -2.31 3.81 -5.65; Ti -4.24 1.12 5.73; Ti 3.15 3.07 5.76; Si 2.44 3.82 -5.66; Si -5.86 -2.36 -3.57; Ti 4.42 0.46 5.75; Ti -1.66 -4.08 5.79; Ti -2.61 3.54 5.82; Ti 1.20 -4.30 5.78; Si -4.67 -0.30 -5.72; Si 4.85 -0.28 -5.65; N 4.65 3.80 4.47; N 4.79 5.41 1.96; Si -2.27 -4.46 -5.60; N -1.77 -5.75 4.55; N -1.58 -2.40 7.04; N 1.65 2.34 7.06; Si -0.03 5.17 -5.60; Si 2.47 -4.48 -5.65; N -2.87 0.20 7.06; N -1.24 2.59 7.07; N 1.31 -2.63 7.05; N -3.30 -6.55 2.13; N 2.91 -0.26 7.06; Si -0.02 0.97 -7.59; Ti -4.73 2.41 -5.68; Si 3.63 5.91 -3.56; Ti 0.10 -1.70 -7.64; Ti 4.78 2.46 -5.71; Si -4.70 -3.10 -5.64; N -5.96 -2.92 4.48; Si 4.79 -3.09 -5.64; Si -2.33 -0.36 -7.76; Si 2.49 -0.32 -7.73; Si -3.45 -6.54 -3.47; Ti -6.04 -4.62 3.28; Ti 5.96 4.53 -3.58; Ti -4.59 -3.86 5.74; Ti 6.18 4.55 3.21; Ti 1.90 5.68 5.81; Ti -1.50 -0.75 8.31; Ti 0.12 1.65 8.35; Ti 1.36 -0.97 8.35; Si 6.02 5.90 -1.33; N -4.66 -5.51 4.56; N 3.42 6.41 4.52; Ti -2.36 2.41 -7.86; Ti 2.36 2.41 -7.90; N 4.53 2.12 6.98; N -4.47 -2.20 6.99; N -4.12 2.81 7.00; Si -5.93 -5.20 -3.48; N 0.41 4.96 7.06; Si -2.35 -3.14 -7.70; Si 2.46 -3.07 -7.70; N -0.29 -5.04 7.03; N 4.17 -2.84 7.04; Si 0.04 3.88 -7.76; Ti 6.03 2.86 5.76; Si -5.83 -6.50 -1.26; Si 0.12 -4.39 -7.68; Ti 3.01 1.43 8.24; Ti -0.20 -3.37 8.28; Ti 2.37 6.54 -5.64; Ti -2.76 1.90 8.32; Si 4.72 5.19 -5.73; N -6.18 -6.29 2.08; N 3.28 4.72 7.03; N -3.17 -4.81 7.03; Si 4.77 1.05 -7.80; Ti 4.75 5.45 5.72; Ti -4.82 -7.13 3.34; Ti 4.94 7.10 3.24; Si -4.75 1.01 -7.89; Ti -3.28 -6.48 5.79; Ti 4.80 -1.67 -7.81; Ti -4.72 -1.72 -7.86; Ti -3.09 -3.13 8.25; Ti -4.68 -5.84 -5.61; Ti -4.37 -0.54 8.28; Ti -1.09 4.27 8.30; Ti 4.31 -1.18 8.28; Ti 1.80 4.01 8.34; Ti 2.67 -3.60 8.30; N 1.56 0.68 9.36; Si 2.34 5.12 -7.82; N -1.47 0.98 9.48; N -0.21 -1.75 9.59; Si -4.72 3.85 -7.72; Ti 1.17 0.36 -9.76; N 6.27 6.20 4.50; Si -0.97 -1.12 -9.80; Si 4.78 3.92 -7.83; Si -1.17 1.27 -9.84; Si 5.95 7.25 -3.53; Ti -2.32 -5.84 -7.81; Si -4.62 -4.42 -7.74; Si 1.34 -2.42 -9.71; N -3.04 -1.47 9.55; Ti -6.28 -7.95 0.95; Ti 4.68 3.78 8.22; N 0.31 3.40 9.60; Ti -1.77 -5.76 8.30; Si 0.67 2.83 -9.84; N 6.15 4.52 6.96; N -1.70 -4.11 9.35; N -6.09 -4.60 7.03; N 6.32 7.97 2.05; N 1.18 -4.39 9.38; N -2.59 3.56 9.49; N 3.28 3.00 9.52; N 2.79 -1.94 9.95; N -4.35 1.20 9.50; Ti -6.19 -6.25 5.82; Ti -5.94 -2.93 8.24; Si 3.59 -0.92 -9.94; Ti -1.10 -3.67 -9.92; Ti -3.46 0.22 -10.12; Si -3.40 -2.44 -9.91; N 4.39 0.45 9.92; Si 3.47 1.87 -10.14; Ti -4.68 -5.52 8.25; Ti 3.40 6.39 8.26; Ti -1.26 4.48 -9.98; Si -3.53 3.39 -9.90; Si 1.18 -4.81 -9.91; N -4.57 -3.85 9.33; N -6.31 -7.92 4.54; N 4.88 7.15 6.99; N -4.79 -7.20 7.04; Ti 3.65 -3.75 -9.94; N 1.96 5.63 9.54; Ti 4.82 6.59 -7.92; N 6.02 2.82 9.40; Si -4.74 -7.25 -7.74; Ti 3.49 4.56 -10.16; Ti 6.37 7.91 5.76; Si 1.43 6.16 -9.84; Si -3.56 -5.28 -9.99; Si 5.87 3.17 -9.89; N 4.86 5.46 9.44; N -3.30 -6.38 9.56; Ti 6.25 6.20 8.18; Ti -5.79 -3.78 -9.97; N -6.19 -6.25 9.44; Ti -6.32 -7.90 8.28; Si 5.96 5.70 -10.24; Si -5.91 -6.50 -9.88; N 6.37 7.84 9.32"}, "notes_on_the_results": {"doubts": ["The clean interface is only metastable. "]}, "run_times": ["relaxations with the learned potential PET-MAD, which propose the guest's sites, 4 runs (96 to 253 atoms): 225 to 715 s each on 16 vCPUs (AMD EPYC, Intel Xeon).", "r²SCAN relaxation, 5 runs (96 to 97 atoms): 71 to 278 s each on 8 vCPUs (AMD EPYC).", "r²SCAN single point, with a search for lower electronic states, in the DFT code, 2 runs (96 to 97 atoms): 318 to 368 s each on 8 vCPUs (AMD EPYC).", "PBEsol stresses of the perfect crystal, for its lattice, in the DFT code (6 atoms): 76 s on 16 vCPUs (AMD EPYC).", "PBEsol single point, with a search for lower electronic states, in the DFT code, 2 runs (96 to 97 atoms): 182 to 226 s each on 8 vCPUs (AMD EPYC).", "RPBE stresses of the perfect crystal, for its lattice, in the DFT code (6 atoms): 59 s on 16 vCPUs (AMD EPYC).", "RPBE single point, with a search for lower electronic states, in the DFT code, 2 runs (96 to 97 atoms): 148 to 230 s each on 8 vCPUs (AMD EPYC).", "r²SCAN relaxation, 2 runs (253 atoms): 16 to 58 s each on one H200.", "r²SCAN relaxation, 9 runs (253 to 254 atoms): 328 to 1,135 s each on 16 vCPUs (AMD EPYC, AMD EPYC 9755, Intel Xeon).", "r²SCAN single point, with a search for lower electronic states, in the DFT code, 7 runs (253 to 254 atoms): 701 to 2,322 s each on 32 vCPUs (AMD EPYC, AMD EPYC 9755, Intel Xeon).", "PBEsol single point, with a search for lower electronic states, in the DFT code (254 atoms): 769 s on 32 vCPUs (AMD EPYC 9755).", "PBEsol single point, with a search for lower electronic states, in the DFT code, 2 runs (253 atoms): 36 to 53 s each on one H200.", "RPBE single point, with a search for lower electronic states, in the DFT code (254 atoms): 779 s on 32 vCPUs (Intel Xeon).", "RPBE single point, with a search for lower electronic states, in the DFT code, 2 runs (253 atoms): 35 to 61 s each on one H200.", "r²SCAN relaxation, 5 runs (253 to 254 atoms): 1,103 to 3,322 s each on 32 vCPUs (AMD EPYC 9755, Intel Xeon).", "r²SCAN single point, with a search for lower electronic states, in the DFT code (253 atoms): 93 s on one H200.", "r²SCAN single point, with a search for lower electronic states, in the DFT code, 4 runs (253 to 254 atoms): 100 to 118 s each on one H100.", "PBEsol single point, with a search for lower electronic states, in the DFT code, 4 runs (253 to 254 atoms): 53 to 75 s each on one H100.", "RPBE single point, with a search for lower electronic states, in the DFT code, 4 runs (253 to 254 atoms): 60 to 75 s each on one H100."]}